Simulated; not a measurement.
{"formula": "Al2O3", "space_group": "C2/m", "property": "spin–orbit splittings at the band edges", "method": {"name": "r²SCAN with spin–orbit coupling", "program": "dft", "known_error": "In our tests on 11 semiconductors with no atom heavier than tellurium, r²SCAN's split-off energies were typically 5% under the measured ones (in Carrier and Wei, arXiv:cond-mat/0403409), while its gaps are usually too narrow, and its spin splittings have had only one test against measurement (Sakano et al., arXiv:1205.3005)."}, "notes": ["The bands, and so the gap, were made self-consistent with spin–orbit coupling, with no atom moved.", "The crystal has an inversion, which with time reversal keeps every level twofold, so no band's spins are split.", "Coordinates of k are in the reciprocal axes of the conventional cell.", "The remaining notes are on the crystal's structure and ground state.", "A real form can lie above another if it is made at high pressure or temperature. DFT can also misrank two forms, as r²SCAN puts rutile above anatase, and hcp Co above bcc.", "The gap in r²SCAN is typically 20 to 30% too narrow, by our tests."], "structure": {"cell": {"a": 11.807, "b": 2.909, "c": 5.62, "beta": 104.06}, "sites": [["Al", "4i", 0.0904, 0, 0.2957], ["Al", "4i", 0.342, 0, 0.1828], ["O", "4i", 0.1606, 0, 0.6089], ["O", "4i", 0.1734, 0, 0.067], ["O", "4i", 0.4951, 0, 0.7572]], "relaxed_in": "r²SCAN", "starting_structure": "a measured one from the Crystallography Open Database"}, "values": {"r²SCAN_gap_without_the_coupling_eV": 5.55, "r²SCAN_gap_with_the_coupling_eV": 5.55, "valence_top_at": "zone-boundary point k = (1, 0, −0.5)", "conduction_bottom_at": "Γ", "valence_spin_splitting_meV": 0, "valence_spin_splitting_coefficient_α_eV_Å": 0, "conduction_spin_splitting_meV": 0, "conduction_spin_splitting_coefficient_α_eV_Å": 0}, "measured": ["Measured: band gap 7.4 eV (θ)."], "ground_state": {"method": "r²SCAN", "program": "dft", "energy_above_hull_meV_per_atom": 20, "magnetic_order": "none"}, "notes_on_the_results": {"notes": ["Without the coupling, neither edge is a threefold level that lies clear of the other bands, so no split-off energy is given.", "The remaining notes are on the crystal's structure and ground state.", "The crystal lies 20 meV per atom above another structure of this formula, a measured one (COD 2300448) in space group R-3c."]}, "run_times": {"this_property": ["r²SCAN+SOC single point with band energies (10 atoms, 96 k-points, with a search for the band edges): 27 s on 16 vCPUs (AMD EPYC)."]}}